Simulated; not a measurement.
{"series": "Responses to fields and strains: Hf0.5Zr0.5O2 with 2 X on cation sites and 2 anion vacancies, in a cell of 32 formula units, as a (001) film at -2% strain", "what_changes": "the element X", "about": "These values are gathered from the members' own records, and the series may have further members that aren't given here. A pair of members is compared in the methods that have both. The methods disagree on it if two put it in opposite orders, each by more than any stated margin, and it's otherwise too close to tell if one is within that margin. Signs are counted likewise. A percentage is null where the mean size is within the margin. Agreement between methods doesn't show that they're right.", "quantities": [{"quantity": "the polar phase's static permittivity normal to the film", "methods_and_checks": ["DFT, for one domain at 0 K, from structures that the learned potential PET-MAD proposed. Each functional has its own relaxations. Against measurements, the static permittivity of stress-free cells in r²SCAN+rVV10 had errors of −31 to +145% (8 values) in HfO2 and its alloys and −11 to +27% (6 values) in ZrO2 and its alloys."], "members": [{"member": "Sr", "r²SCAN+rVV10": 25.1, "r²SCAN": 25.5, "PBEsol": 25.9, "LDA": 25.4}, {"member": "Mg", "r²SCAN+rVV10": 28.6, "r²SCAN": 27.9, "PBEsol": 29.1, "LDA": 33.2}, {"member": "Ca", "r²SCAN+rVV10": 25.5, "r²SCAN": 25.5, "PBEsol": 26.3, "LDA": 28.6}, {"member": "Ba", "r²SCAN+rVV10": 25.5, "r²SCAN": 25.9, "PBEsol": 26.3, "LDA": 25.2}], "agreement": {"margin": 0.3, "all methods": {"on_each_member's_sign": {"agree": 4, "disagree": 0}, "on_each_pair's_order": {"agree": 3, "disagree": 1, "too_close_to_tell": 2}}, "r²SCAN against r²SCAN+rVV10": {"on_each_member's_sign": {"agree": 4, "disagree": 0}, "on_each_pair's_order": {"agree": 4, "disagree": 0, "too_close_to_tell": 2}, "mean_difference": 0.025, "mean_absolute_difference_as_percent_of_the_mean_size": 1.4, "mean_absolute_difference_in_changes_between_members_as_percent_of_their_mean_size": 35.2}, "PBEsol against r²SCAN+rVV10": {"on_each_member's_sign": {"agree": 4, "disagree": 0}, "on_each_pair's_order": {"agree": 5, "disagree": 0, "too_close_to_tell": 1}, "mean_difference": 0.725, "mean_absolute_difference_as_percent_of_the_mean_size": 2.8, "mean_absolute_difference_in_changes_between_members_as_percent_of_their_mean_size": 8.6}, "LDA against r²SCAN+rVV10": {"on_each_member's_sign": {"agree": 4, "disagree": 0}, "on_each_pair's_order": {"agree": 4, "disagree": 0, "too_close_to_tell": 2}, "mean_difference": 1.92, "mean_absolute_difference_as_percent_of_the_mean_size": 7.9, "mean_absolute_difference_in_changes_between_members_as_percent_of_their_mean_size": 166.7}}}, {"quantity": "the polar phase's e33, in C/m²", "methods_and_checks": ["DFT, for one domain at 0 K, from structures that the learned potential PET-MAD proposed. Each functional has its own relaxations. Signs are for an axis along the polarisation, as counted from the fluorite structure. This quantity wasn't checked against measurements in HfO2 or ZrO2."], "members": [{"member": "Sr", "r²SCAN": -0.79, "PBEsol": -0.93, "LDA": -1.29}, {"member": "Mg", "r²SCAN": 0.17, "PBEsol": 0.12, "LDA": 0.36}, {"member": "Ca", "r²SCAN": -0.45, "PBEsol": -0.57, "LDA": -0.72}, {"member": "Ba", "r²SCAN": -0.81, "PBEsol": -1.01, "LDA": -1.35}]}, {"quantity": "the polar phase's d33 with its plane clamped, in pm/V", "methods_and_checks": ["DFT, for one domain at 0 K, from structures that the learned potential PET-MAD proposed. Each functional has its own relaxations. Signs are for an axis along the polarisation, as counted from the fluorite structure. This quantity wasn't checked against measurements in HfO2 or ZrO2."], "members": [{"member": "Sr", "r²SCAN": -2.15, "PBEsol": -2.61, "LDA": -3.46}, {"member": "Mg", "r²SCAN": 0.5, "PBEsol": 0.39}, {"member": "Ca", "r²SCAN": -1.12, "PBEsol": -1.46}, {"member": "Ba", "r²SCAN": -2.37, "LDA": -3.91}]}, {"quantity": "the tetragonal phase's static permittivity normal to the film, with its fourfold axis along the film's normal", "methods_and_checks": ["DFT, for one domain at 0 K, from structures that the learned potential PET-MAD proposed. Each functional has its own relaxations. Against measurements, the static permittivity of stress-free cells in r²SCAN+rVV10 had errors of −31 to +145% (8 values) in HfO2 and its alloys and −11 to +27% (6 values) in ZrO2 and its alloys."], "members": [{"member": "Sr", "note": "In every method the tetragonal cell has distorted with the cell's own period, and only 36 to 40% of the Hf and Zr that could have eight bonds keep them. That can halve its permittivity.", "r²SCAN+rVV10": 27.2, "r²SCAN": 27.4, "PBEsol": 28.0, "LDA": 26.3}, {"member": "Mg", "note": "In r²SCAN+rVV10, r²SCAN and PBEsol the tetragonal cell has distorted with the cell's own period, and only 58 to 71% of the Hf and Zr that could have eight bonds keep them. That can halve its permittivity. The other methods are in a less distorted form.", "r²SCAN+rVV10": 20.0, "r²SCAN": 20.2, "PBEsol": 21.5, "LDA": 21.4}, {"member": "Ca", "note": "In every method the tetragonal cell has distorted with the cell's own period, and only 40 to 44% of the Hf and Zr that could have eight bonds keep them. That can halve its permittivity.", "r²SCAN+rVV10": 24.6, "r²SCAN": 24.9, "PBEsol": 25.7, "LDA": 24.4}, {"member": "Ba", "note": "In every method the tetragonal cell has distorted with the cell's own period, and only 36% of the Hf and Zr that could have eight bonds keep them. That can halve its permittivity.", "r²SCAN+rVV10": 23.4, "r²SCAN": 23.5, "PBEsol": 24.9, "LDA": 24.2}], "agreement": {"margin": 0.3, "all methods": {"on_each_member's_sign": {"agree": 4, "disagree": 0}, "on_each_pair's_order": {"agree": 5, "disagree": 0, "too_close_to_tell": 1}}, "r²SCAN against r²SCAN+rVV10": {"on_each_member's_sign": {"agree": 4, "disagree": 0}, "on_each_pair's_order": {"agree": 6, "disagree": 0}, "mean_difference": 0.2, "mean_absolute_difference_as_percent_of_the_mean_size": 0.8, "mean_absolute_difference_in_changes_between_members_as_percent_of_their_mean_size": 2.6}, "PBEsol against r²SCAN+rVV10": {"on_each_member's_sign": {"agree": 4, "disagree": 0}, "on_each_pair's_order": {"agree": 6, "disagree": 0}, "mean_difference": 1.22, "mean_absolute_difference_as_percent_of_the_mean_size": 5.1, "mean_absolute_difference_in_changes_between_members_as_percent_of_their_mean_size": 11.0}, "LDA against r²SCAN+rVV10": {"on_each_member's_sign": {"agree": 4, "disagree": 0}, "on_each_pair's_order": {"agree": 5, "disagree": 0, "too_close_to_tell": 1}, "mean_difference": 0.275, "mean_absolute_difference_as_percent_of_the_mean_size": 3.5, "mean_absolute_difference_in_changes_between_members_as_percent_of_their_mean_size": 34.6}}}, {"quantity": "the monoclinic phase's static permittivity normal to the film, with its long axis (when stress-free) along the film's normal and its twofold axis in the film's plane", "methods_and_checks": ["DFT, for one domain at 0 K, from structures that the learned potential PET-MAD proposed. Each functional has its own relaxations. Against measurements, the static permittivity of stress-free cells in r²SCAN+rVV10 had errors of −31 to +145% (8 values) in HfO2 and its alloys and −11 to +27% (6 values) in ZrO2 and its alloys."], "members": [{"member": "Sr", "r²SCAN+rVV10": 15.8, "r²SCAN": 16.0, "PBEsol": 16.3, "LDA": 15.4}, {"member": "Mg", "r²SCAN+rVV10": 15.4, "r²SCAN": 15.5, "PBEsol": 15.8, "LDA": 15.3}, {"member": "Ca", "r²SCAN+rVV10": 15.2, "r²SCAN": 15.4, "PBEsol": 15.7, "LDA": 14.9}, {"member": "Ba", "r²SCAN+rVV10": 16.4, "r²SCAN": 16.6, "PBEsol": 16.8, "LDA": 16.0}], "agreement": {"margin": 0.2, "all methods": {"on_each_member's_sign": {"agree": 4, "disagree": 0}, "on_each_pair's_order": {"agree": 4, "disagree": 0, "too_close_to_tell": 2}}, "r²SCAN against r²SCAN+rVV10": {"on_each_member's_sign": {"agree": 4, "disagree": 0}, "on_each_pair's_order": {"agree": 5, "disagree": 0, "too_close_to_tell": 1}, "mean_difference": 0.175, "mean_absolute_difference_as_percent_of_the_mean_size": 1.1, "mean_absolute_difference_in_changes_between_members_as_percent_of_their_mean_size": 7.5}, "PBEsol against r²SCAN+rVV10": {"on_each_member's_sign": {"agree": 4, "disagree": 0}, "on_each_pair's_order": {"agree": 5, "disagree": 0, "too_close_to_tell": 1}, "mean_difference": 0.45, "mean_absolute_difference_in_changes_between_members_as_percent_of_their_mean_size": 10.0}, "LDA against r²SCAN+rVV10": {"on_each_member's_sign": {"agree": 4, "disagree": 0}, "on_each_pair's_order": {"agree": 4, "disagree": 0, "too_close_to_tell": 2}, "mean_difference": -0.3, "mean_absolute_difference_as_percent_of_the_mean_size": 1.9, "mean_absolute_difference_in_changes_between_members_as_percent_of_their_mean_size": 25.0}}}]}